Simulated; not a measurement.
{"subject": "Diffusion of one Co adatom at a B step (with a triangular microfacet) of Pd(111)", "series": ["Adatoms at a B step (with a triangular microfacet) of Pd(111), in which the adatom changes", "Co adatoms at a B step (with a triangular microfacet) of metals' close-packed faces, in which the substrate's metal changes"], "substrate": "The cell has Pd₉₆ and one adatom, in 10.96 × 12.85 Å at 90°, and is 24.9 Å high. It was cut from the fcc crystal (a = 3.875 Å in PBEsol), with close-packed rows along x, and its lowest 48 atoms are held. The slab is the vicinal (3 3 2) face, whose straight steps have no kinks and lie only five or six rows apart. The clean slab was relaxed in each semilocal method, also from one random shake, which found nothing lower by over 0.02 eV. No other reconstruction was tried, whatever the real face does.", "method": {"PBEsol": "Plane-wave PAW in the DFT code, with a cutoff of 420 eV (the middle of a smooth one), 3 × 3 k-points centred on Γ, Gaussian smearing of 0.15 eV extrapolated to zero, and a dipole correction. Spin is collinear, with a free moment. Each site and saddle is converged to 0.03 eV/Å on DFT's own forces, and each saddle's DFT curvature along its path is negative or nearly zero, unless a doubt says otherwise. Forces had an SCF tolerance of 1e-6 eV an atom, which is looser than the default. Each energy had the default, and the program's search for lower electronic states. In a magnetic slab that search keeps the order of the slab's moments.", "r²SCAN+rVV10": "Converged in the same way at its own lattice constant (+0.4%), with a cutoff of 510 eV. Its points began at PBEsol's, and it had no search of its own for other sites or paths.", "RPBE": "Converged in the same way at its own lattice constant (+2.7%), with a cutoff of 420 eV. Its points began at PBEsol's, and it had no search of its own for other sites or paths.", "search": "The learned potential PET-OMat-S v1.0.0, corrected to this case's 33 PBEsol points, proposed the structures. From 19 unlike places it found 7 sites and traced 4 paths between sites, and 3 exchanges with one surface atom, of which DFT followed the lowest if it came within about 0.6 eV of the hops. Every energy here is DFT's, but which sites a saddle joins, and the stability of each point in other directions, rest on that corrected potential.", "left_out": "The energies have no zero-point or thermal part, and no spin–orbit coupling. The cell is neutral, and the surface has no defects but those named."}, "known_errors": ["Against 5 measured barriers along steps, r²SCAN+rVV10's median error is 35% (0.27 eV), and against 10 measured Ehrlich–Schwoebel barriers it is 0.15 eV (120% of their mean size), with 0.68 eV the worst. PBEsol's are 39% and 136%, and RPBE's 30% and 98%. Always guessing the median measured value would err by 18% and 0.05 eV (44%), so both miss our marks. It was noticed afterwards that one measured descent probably counts from a trap at the step's brink. Counted so, r²SCAN+rVV10's median error falls to 0.10 eV (85%), which still misses. Real steps have kinks, at which descent can be easier. On flat faces, mostly of metals, r²SCAN+rVV10's barriers have a median error of 26% against 87 measurements, which misses our mark of 20%.", "Against 26 measured adsorption energies of metal atoms, nearly all on metals, r²SCAN+rVV10's median error is 26% (0.53 eV; always guessing the measured median gives 15%), and it binds too strongly in 21. That misses our mark of 10%.", "A harder search from other starts, begun on another potential, was made for 7 random cases of this sort (1 slower one had not ended, and may do worse). It changed none of 27 barriers by over 0.03 eV, and 1 more had a value in only one of the searches. Rearranged structures are only met by chance, and it met one over 0.1 eV below the usual search's lowest in none of those cases.", "In 4 random cases at steps, one more layer with a finer k-mesh and more vacuum changed barriers by a mean of 0.02 eV (4% of their mean size) and at most 0.05 eV, and adsorption energies by a mean of 0.01 eV (1% or less of their mean size) and at most 0.01 eV. It changed one case's Ehrlich–Schwoebel barriers by more, from +0.09 to -0.06 eV by a hop, and from -0.07 to -0.16 by exchange. Wider terraces weren't tried. "], "meanings": "An adsorption energy is from the clean slab and the free atom, and is negative where the atom binds. The terrace's hop runs along the step, between the first and second rows behind the edge's own. A barrier for descending counts from the lowest site at the brink, or from the terrace's if the brink has none. An Ehrlich–Schwoebel barrier is the descent's saddle less that of the terrace's hop. In an exchange the adatom takes the place of an atom of the edge, and pushes it out to the step's foot. Exchange on the terrace and along the foot isn't covered, though on some (100) faces it is the terrace's easier move.", "doubts": ["Some of these results are doubtful; see the notes after them."], "energies_eV": {"barrier for hopping on the terrace": {"PBEsol": 0.165, "r²SCAN+rVV10": 0.136, "RPBE": 0.131}, "barrier for hopping along the step's foot": {"PBEsol": 0.305, "r²SCAN+rVV10": 0.367, "RPBE": 0.257}, "barrier for descending by a hop": {"PBEsol": 0.712, "r²SCAN+rVV10": 0.681, "RPBE": 0.579}, "Ehrlich–Schwoebel barrier, by a hop": {"PBEsol": 0.563, "r²SCAN+rVV10": 0.595, "RPBE": 0.467}, "barrier for descending by exchange": {"PBEsol": 0.121, "r²SCAN+rVV10": 0.166, "RPBE": 0.102}, "Ehrlich–Schwoebel barrier, by exchange": {"PBEsol": -0.028, "r²SCAN+rVV10": 0.081, "RPBE": -0.01}, "energy at the step's foot, from the terrace": {"PBEsol": -0.88, "r²SCAN+rVV10": -0.852, "RPBE": -0.702}, "adsorption energy at the step's foot": {"PBEsol": -4.956, "r²SCAN+rVV10": -4.522, "RPBE": -3.664}, "adsorption energy in the rearranged structure": {"PBEsol": -5.14}}, "agreement_between_methods": ["The barrier for hopping along the step's foot spans 0.110 eV among these 3 methods, or 36% of their mean size.", "They disagree on the sign of the Ehrlich–Schwoebel barrier, by exchange.", "The adsorption energy at the step's foot spans 1.292 eV among these 3 methods, or 29% of their mean size.", "Of descent by a hop and descent by exchange, descent by exchange is lower in PBEsol, r²SCAN+rVV10 and RPBE."], "rates_per_second": {"about": "At 25, 100, 250 and 400 °C, for crossing one copy of that saddle from the site that its barrier counts from, by transition-state theory with no tunnelling or recrossing. Every method takes PBEsol's prefactors, which treat the adatom alone, on a held slab, as a quantum harmonic oscillator. The prefactors haven't been checked against measurements, and an error of 0.1 eV in a barrier changes a rate 49-fold at 25 °C and 5.6-fold at 400 °C.", "hopping on the terrace": {"prefactor": "3.0e12, 3.0e12, 3.0e12, 3.0e12 (from vibrations of 3.8, 4.1 and 6.5 THz at the site, and 5.2 and 6.4 THz across the saddle)", "note": "The barrier is under 3 kT from 250 °C in RPBE, and from 400 °C in PBEsol and r²SCAN+rVV10. The motion is then no longer by separate hops, and the rate is only a scale.", "PBEsol": "4.9e9, 1.8e10, 7.8e10, 1.8e11", "r²SCAN+rVV10": "1.5e10, 4.4e10, 1.5e11, 2.9e11", "RPBE": "1.9e10, 5.2e10, 1.7e11, 3.2e11", "fastest_over_slowest": "3.8, 2.9, 2.1, 1.8"}, "hopping along the step's foot": {"prefactor": "2.0e12, 2.0e12, 2.0e12, 2.0e12 (from vibrations of 2.8, 4.6 and 6.2 THz at the site, and 5.6 and 6.9 THz across the saddle)", "PBEsol": "1.4e7, 1.5e8, 2.3e9, 1.1e10", "r²SCAN+rVV10": "1.3e6, 2.2e7, 5.9e8, 3.6e9", "RPBE": "9.1e7, 6.8e8, 6.7e9, 2.4e10", "fastest_over_slowest": "72, 31, 11, 6.7"}, "descending by a hop": {"prefactor": "3.0e12, 3.0e12, 3.0e12, 3.0e12 (from vibrations of 3.8, 4.1 and 6.5 THz at the site, and 5.4 and 6.5 THz across the saddle)", "PBEsol": "2.7e0, 7.2e2, 4.1e5, 1.4e7", "r²SCAN+rVV10": "9.1e0, 1.9e3, 8.1e5, 2.4e7", "RPBE": "4.8e2, 4.5e4, 7.8e6, 1.4e8", "fastest_over_slowest": "1.8e2, 63, 19, 9.9"}, "descending by exchange": {"prefactor": "3.0e12, 3.0e12, 3.0e12, 3.0e12 (assumed to be that for hopping on the terrace, so these rates may be tenfold off or more)", "note": "The barrier is under 3 kT from 250 °C in PBEsol and RPBE, and from 400 °C in r²SCAN+rVV10. The motion is then no longer by separate hops, and the rate is only a scale.", "PBEsol": "2.7e10, 7.0e10, 2.1e11, 3.8e11", "r²SCAN+rVV10": "4.8e9, 1.7e10, 7.6e10, 1.7e11", "RPBE": "5.7e10, 1.3e11, 3.2e11, 5.2e11", "fastest_over_slowest": "12, 7.3, 4.1, 3"}}, "sites_and_saddles_in_PBEsol": {"terrace site": {"nearest_neighbours_A": "2 Pd at 2.34, 1 Pd at 2.35", "distance_beyond_the_edge's_row_A": -3.89, "height_over_the_edge's_row_A": 1.76, "most_displaced_atom_of_the_slab": "Pd, by 0.09 Å", "adatom's_Bader_charge_e": 0.43, "adatom's_Hirshfeld_moment_muB": 2.37, "cell's_moment_muB": 11.65, "change_in_the_work_function_eV": -0.35, "atoms_around_the_adatom_A": "Co 0.00 0.00 0.00; Pd -1.45 -0.48 -1.77; Pd 1.45 -0.48 -1.77; Pd 0.00 1.92 -1.35; Pd 0.00 -2.75 -2.15; Pd -2.75 1.85 -1.37; Pd 2.75 1.85 -1.37; Pd 0.00 0.73 -3.82"}, "saddle on the terrace": {"energy_over_the_terrace_site_eV": 0.165, "nearest_neighbours_A": "1 Pd at 2.29, 1 Pd at 2.30, 1 Pd at 2.70", "distance_beyond_the_edge's_row_A": -3.42, "height_over_the_edge's_row_A": 1.74, "most_displaced_atom_of_the_slab": "Pd, by 0.21 Å", "adatom's_Bader_charge_e": 0.42, "adatom's_Hirshfeld_moment_muB": 2.36, "cell's_moment_muB": 9.67, "change_in_the_work_function_eV": -0.35, "adatom's_rough_share_of_the_motion_along_the_path": 0.93, "atoms_around_the_adatom_A": "Co 0.00 0.00 0.00; Pd 0.81 1.55 -1.48; Pd -0.75 -1.03 -1.91; Pd -1.94 1.33 -1.33; Pd 2.01 -0.89 -1.71; Pd -0.65 3.73 -1.11; Pd 0.70 0.28 -3.88; Pd -3.43 -0.93 -1.83; Pd 0.70 -3.24 -2.23; Pd 3.49 1.41 -1.44"}, "site at the brink": {"energy_over_the_terrace_site_eV": 0.016, "nearest_neighbours_A": "2 Pd at 2.33, 1 Pd at 2.36", "distance_beyond_the_edge's_row_A": -1.51, "height_over_the_edge's_row_A": 1.72, "most_displaced_atom_of_the_slab": "Pd, by 0.13 Å", "adatom's_Bader_charge_e": 0.4, "adatom's_Hirshfeld_moment_muB": 2.37, "cell's_moment_muB": 11.06, "change_in_the_work_function_eV": -0.34, "atoms_around_the_adatom_A": "Co 0.00 0.00 0.00; Pd -1.44 -0.53 -1.75; Pd 1.45 -0.53 -1.75; Pd 0.00 1.90 -1.40; Pd 0.00 -2.80 -2.13; Pd -2.74 1.80 -1.41; Pd 2.74 1.80 -1.41; Pd 0.00 0.75 -3.80"}, "saddle of the descent by a hop": {"energy_over_the_terrace_site_eV": 0.728, "nearest_neighbours_A": "2 Pd at 2.27", "distance_beyond_the_edge's_row_A": 0.93, "height_over_the_edge's_row_A": 1.47, "most_displaced_atom_of_the_slab": "Pd, by 0.14 Å", "adatom's_Bader_charge_e": 0.37, "adatom's_Hirshfeld_moment_muB": 2.44, "cell's_moment_muB": 11.74, "change_in_the_work_function_eV": -0.33, "adatom's_rough_share_of_the_motion_along_the_path": 0.97, "atoms_around_the_adatom_A": "Co 0.00 0.00 0.00; Pd -1.50 -0.63 -1.58; Pd 1.50 -0.63 -1.58; Pd 0.00 -2.89 -1.91; Pd 0.00 0.69 -3.42; Pd -2.75 -2.96 -1.93; Pd 2.75 -2.96 -1.93; Pd -4.15 -0.65 -1.60; Pd 4.15 -0.65 -1.60; Pd -2.75 0.71 -3.50; Pd 2.75 0.71 -3.50; Pd -1.37 3.01 -3.10"}, "saddle of the descent by exchange": {"energy_over_the_terrace_site_eV": 0.137, "nearest_neighbours_A": "1 Pd at 2.27, 2 Pd at 2.34", "distance_beyond_the_edge's_row_A": -0.99, "height_over_the_edge's_row_A": 1.33, "most_displaced_atom_of_the_slab": "Pd, by 0.82 Å", "adatom's_Bader_charge_e": 0.42, "adatom's_Hirshfeld_moment_muB": 2.35, "cell's_moment_muB": 11.86, "change_in_the_work_function_eV": -0.2, "adatom's_rough_share_of_the_motion_along_the_path": 0.36, "atoms_around_the_adatom_A": "Co 0.00 0.00 0.00; Pd -0.01 2.02 -1.04; Pd 1.43 -1.13 -1.46; Pd -1.44 -1.13 -1.46; Pd 2.65 1.23 -1.11; Pd -2.67 1.23 -1.11; Pd -0.01 0.23 -3.37; Pd -0.01 -3.39 -1.86"}, "site at the step's foot": {"energy_over_the_terrace_site_eV": -0.88, "nearest_neighbours_A": "1 Pd at 2.38, 1 Pd at 2.48, 1 Pd at 2.49, 2 Pd at 2.51", "distance_beyond_the_edge's_row_A": 2.24, "height_over_the_edge's_row_A": -0.25, "most_displaced_atom_of_the_slab": "Pd, by 0.18 Å", "adatom's_Bader_charge_e": 0.43, "adatom's_Hirshfeld_moment_muB": 2.31, "cell's_moment_muB": 12.31, "change_in_the_work_function_eV": -0.07, "atoms_around_the_adatom_A": "Co 0.00 0.00 0.00; Pd 0.00 -0.95 -2.19; Pd 1.38 1.39 -1.53; Pd -1.38 1.39 -1.53; Pd 1.36 -2.11 -0.11; Pd -1.37 -2.11 -0.11; Pd 2.75 -0.87 -2.04; Pd -2.76 -0.87 -2.04; Pd 0.00 3.72 -1.23"}, "saddle along the step's foot": {"energy_over_the_terrace_site_eV": -0.575, "nearest_neighbours_A": "2 Pd at 2.31, 2 Pd at 2.50", "distance_beyond_the_edge's_row_A": 2.13, "height_over_the_edge's_row_A": -0.29, "most_displaced_atom_of_the_slab": "Pd, by 0.21 Å", "adatom's_Bader_charge_e": 0.46, "adatom's_Hirshfeld_moment_muB": 2.35, "cell's_moment_muB": 10.15, "change_in_the_work_function_eV": -0.11, "adatom's_rough_share_of_the_motion_along_the_path": 0.82, "atoms_around_the_adatom_A": "Co 0.00 0.00 0.00; Pd 0.00 1.62 -1.64; Pd 0.00 -2.31 0.04; Pd -1.37 -0.80 -1.94; Pd 1.37 -0.80 -1.94; Pd -2.73 -2.15 -0.05; Pd 2.73 -2.15 -0.05; Pd 2.74 1.51 -1.56; Pd -2.74 1.51 -1.56; Pd 0.00 -3.20 -2.47; Pd 0.00 0.32 -4.07"}, "rearranged structure": {"energy_over_the_terrace_site_eV": -1.065, "nearest_neighbours_A": "1 Pd at 2.45, 1 Pd at 2.46, 1 Pd at 2.55, 1 Pd at 2.59, 2 Pd at 2.61, 1 Pd at 2.67, 1 Pd at 2.68", "distance_beyond_the_edge's_row_A": -0.04, "height_over_the_edge's_row_A": -0.18, "most_displaced_atom_of_the_slab": "Pd, by 2.43 Å, with its neighbours 1 Co at 2.46, 1 Pd at 2.57, 1 Pd at 2.63, 1 Pd at 2.70, 1 Pd at 2.88 Å", "adatom's_Bader_charge_e": 0.45, "adatom's_Hirshfeld_moment_muB": 2.24, "cell's_moment_muB": 14.56, "change_in_the_work_function_eV": -0.09, "atoms_around_the_adatom_A": "Co 0.00 0.00 0.00; Pd -0.03 -1.04 -2.22; Pd 1.00 2.18 0.57; Pd -1.37 1.37 -1.66; Pd 1.33 -2.22 -0.13; Pd -1.36 -2.22 -0.13; Pd 1.35 1.30 -1.82; Pd 2.66 0.08 0.22; Pd -2.67 0.05 0.22; Pd 2.73 -1.03 -2.21; Pd -2.76 -1.01 -2.20; Pd -0.05 3.70 -1.29"}}, "clean_surface": {"work_function_eV": {"PBEsol": 5.19, "r²SCAN+rVV10": 5.08, "RPBE": 4.87}, "largest_Hirshfeld_moment_of_an_atom_muB": {"PBEsol": 0.0, "r²SCAN+rVV10": 0.47, "RPBE": 0.37}}, "free_atom": {"moment_muB": {"PBEsol": 3.0, "r²SCAN+rVV10": 3.0, "RPBE": 3.0}}, "notes_on_the_results": {"doubts": ["The search met a structure in which the atom has gone beneath the surface, or displaced or reacted with its atoms, and which is 0.18 eV lower in PBEsol. So any barriers are those of a metastable adatom. In PBEsol that structure is the exchange's end.", "For the clean slab, the program warned in PBEsol that it couldn't rule out a lower magnetic state.", "The clean slab is magnetic in r²SCAN+rVV10 (up to 0.47 μB on an atom) and RPBE (up to 0.37 μB on an atom), but not in PBEsol. That magnetism may be an error of the functional, which its values then carry."]}, "run_times": ["r²SCAN+rVV10 relaxation of a bulk metal in the DFT code (1 atoms): 9 s on 8 vCPUs (AMD EPYC).", "r²SCAN+rVV10 relaxation of a clean slab (96 atoms): 2,330 s on 16 vCPUs (Intel Xeon).", "PBEsol relaxation of a bulk metal in the DFT code (1 atoms): 7 s on 8 vCPUs (AMD EPYC).", "PBEsol relaxation of a clean slab, 2 runs (96 atoms): 336 to 835 s each on 16 vCPUs (AMD EPYC, AMD EPYC 9755).", "search for sites and paths on the learned potential PET-OMat-S v1.0.0 (97 atoms): 132 s on 8 vCPUs (Intel Xeon).", "PBEsol single points that steer the search in the DFT code, 8 runs (97 atoms): 410 to 945 s each on 16 vCPUs (AMD EPYC, Intel Xeon, Intel Xeon Platinum 8488C).", "search for sites and paths on the learned potential PET-OMat-S v1.0.0, corrected to the DFT points so far, 3 runs (97 atoms): 175 to 302 s each on 8 vCPUs (AMD EPYC, Intel Xeon).", "PBEsol points that settle a minimum, and its search for lower states, in the DFT code, 4 runs (97 atoms): 487 to 992 s each on 16 vCPUs (AMD EPYC, Intel Xeon).", "PBEsol points that settle a saddle, and its search for lower states, in the DFT code, 4 runs (97 atoms): 636 to 843 s each on 16 vCPUs (AMD EPYC).", "PBEsol single point of a clean slab, with the search for lower states, in the DFT code (96 atoms): 1,041 s on 16 vCPUs (AMD EPYC).", "PBEsol states of a free atom in the DFT code (1 atoms): 26 s on 8 vCPUs (AMD EPYC).", "PBEsol single points for the adatom's vibrations in the DFT code, 6 runs (97 atoms): 1,062 to 1,783 s each on 16 vCPUs (AMD EPYC 9755, Intel Xeon 6975P-C).", "r²SCAN+rVV10 single point of a clean slab, with the search for lower states, in the DFT code (96 atoms): 2,146 s on 16 vCPUs (AMD EPYC 9755).", "r²SCAN+rVV10 states of a free atom in the DFT code (1 atoms): 152 s on 8 vCPUs (AMD EPYC).", "r²SCAN+rVV10 points that settle a minimum, and its search for lower states, in the DFT code, 3 runs (97 atoms): 1,377 to 2,926 s each on 32 vCPUs (AMD EPYC, Intel Xeon).", "r²SCAN+rVV10 points that settle a saddle, and its search for lower states, in the DFT code, 4 runs (97 atoms): 1,633 to 6,290 s each on 32 vCPUs (AMD EPYC, Intel Xeon).", "RPBE relaxation of a bulk metal in the DFT code (1 atoms): 12 s on 8 vCPUs (AMD EPYC).", "RPBE relaxation of a clean slab, 2 runs (96 atoms): 258 to 980 s each on 16 vCPUs (AMD EPYC 9755).", "RPBE single point of a clean slab, with the search for lower states, in the DFT code (96 atoms): 571 s on 16 vCPUs (AMD EPYC).", "RPBE states of a free atom in the DFT code (1 atoms): 30 s on 8 vCPUs (AMD EPYC).", "RPBE points that settle a minimum, and its search for lower states, in the DFT code, 3 runs (97 atoms): 894 to 2,601 s each on 16 vCPUs (AMD EPYC, Intel Xeon).", "RPBE points that settle a saddle, and its search for lower states, in the DFT code, 4 runs (97 atoms): 1,661 to 2,396 s each on 16 vCPUs (Intel Xeon)."]}